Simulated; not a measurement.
{"material": "P-3m1 Ta₂C(0001) on I4/mmm Mn₃Ga(001)", "family": "joints between two conductors", "design": {"substrate": "Mn3Ga", "film": "Ta2C", "fit": 1}, "method": "One abrupt interface between two stoichiometric slabs in vacuum, at 0 K, with the film strained to the substrate. Indices are on the axes of each space group's standard setting. Each crystal was relaxed beforehand in r²SCAN+rVV10 in VASP. The learned potential PET-MAD ranked its faces and endings, and with D3 chose the arrangement, and but for magnetic metals and some other magnets set the film's thinning and inner displacements and each slab's far face, which DFT holds as they are. r²SCAN+rVV10 in our DFT code (PAW, 480 eV, dipole correction) relaxed up to 6 Å on each side of the interface, and the same atoms of each slab alone, for up to three pairs of endings. The values are those of the pair with the highest work of separation less the cost of its two cuts, which is the potential's less what the bare slabs gain in DFT.", "check_against_measurements": {"summary": "The works were compared with published values for 30 pairs. The 6 pairs of solid elements, whose values rest on estimated surface energies, were 0.27 J/m² off (root mean square), but the 24 of a metal on a carbide, nitride or boride, mostly measured as liquid drops and then raised by 28% (the median by which the solid metals' calculated surface energies exceed their liquids' measured surface tensions), were 1.3 J/m² too high on average, and their differences hardly beat predicting none (1.15 against 1.26 J/m²). The work functions of 41 faces, nearly all of elements, were 0.31 eV off, and 0.11 eV too low on average. Works between other compounds, and the distance, are unchecked. About a fifth of the library was added after this comparison: most of its magnets, ordered alloys and semimetals, every crystal of over 24 atoms, and those with Pr, Nd or a noble gas.", "properties": {"work of separation": {"bar": "missed, with an error in a change of 1.18 J/m², against a bar of 0.45 and 1.44 for predicting no change", "least_change_taken_as_resolved": "1.45 J/m²"}, "contact potential": {"bar": "missed, with an error in a change of 0.41 eV, against a bar of 0.30 and 0.82 for predicting no change", "least_change_taken_as_resolved": "0.45 eV"}}}, "warnings": ["r²SCAN often makes a magnetic metal's moments too large, as it may Mn₃Ga's.", "Nothing tests how far the two crystals would react in time, or whether this interface could be grown. Other faces, endings or oxygen contents can give very different values."], "substrate": {"formula": "Mn3Ga", "space_group": "I4/mmm", "lattice_lengths_A": [3.802, 3.802, 7.279], "face": "(001)", "cells_in_the_ending": 1, "outer_planes_before_relaxing": "Mn₂, MnGa at 1.8 Å", "on_the_relaxed_bare_face": "each element's outermost atom lies at a depth of 0.0 Å for Mn and 1.9 Å for Ga", "bare_work_function_eV": 4.28}, "film": {"formula": "Ta2C", "space_group": "P-3m1", "lattice_lengths_A": [3.103, 3.103, 4.935], "face": "(0001)", "cells_in_the_ending": 1, "outer_planes_before_relaxing": "Ta, C at 1.3 Å, Ta at 2.5 Å", "on_the_relaxed_bare_face": "each element's outermost atom lies at a depth of 0.0 Å for Ta and 1.2 Å for C", "note": "The lattice lengths are the unstrained crystal's, and the bare levels the strained film's.", "bare_work_function_eV": 5.04}, "fit": "5 cells of Ta₂C(0001) on 3 of Mn₃Ga(001), with [1-100] along [110], in 43.4 Å² and 93 atoms; the film is strained by +4.0% and +0.1% in the plane and −1.2% along its normal", "values": {"work_of_separation_J_per_m2": 4.95, "shortest_distance_across_A": 2.65, "contact_potential_eV": 0.76}, "standard_errors": {}, "definitions": {"work_of_separation_J_per_m2": "The energy to part the interface into two relaxed slabs, with the film still strained.", "shortest_distance_across_A": "The shortest distance between an atom of the substrate and one of the film.", "contact_potential_eV": "The film's work function less the substrate's, on the bare faces that join."}, "search": ["the learned potential PET-MAD, with D3's dispersion, relaxed 32 placings of 2 pairs of endings, and has a work of separation of 6.07 J/m² for this one", "Mn₃Ga ends, before relaxing and in one cell of its face, in Mn₂, MnGa at 1.8 Å", "Ta₂C ends, before relaxing and in one cell of its face, in Ta, C at 1.3 Å, Ta at 2.5 Å", "the potential has no spin, and was given V in place of Mn", "in the search, magnetic Mn₃Ga kept its bulk's structure throughout"], "other_endings": ["in the same DFT with Mn₃Ga ending in MnGa, Mn₂ at 1.8 Å, which ranks 0.54 J/m² behind: contact potential +0.68 eV and work of separation 4.46 J/m², with a bare work function of 4.36 eV for Mn₃Ga and Ta–Ga nearest across (its joined cell's furthest atom, of Ta, moved 0.08 Å)"], "bonding": "shortest distance across 2.65 Å (Ta–Mn, the film's atom first); contacts within 1.17 times their covalent radii and 0.7 Å of both atoms' shortest: Ta–Mn 36.9 per nm² at 2.65–3.21 Å", "magnetism": ["bulk Mn₃Ga is ferrimagnetic, with 3.7 µB on Mn (opposed) and 2.9 µB on Mn and 2.0 µB for each formula unit, which came lowest from 10 collinear starts in VASP's r²SCAN before it was relaxed, by 82 meV for each magnetic atom; longer and non-collinear orders weren't tried, and the real crystal's may differ", "in our DFT code's spheres, which differ from VASP's, its magnetic atoms nearest the interface have 3.2 to 3.4 µB on Mn, against 4.0 µB on Mn at the bare face; inside the slab they have 2.9 to 3.6 µB on Mn", "with spins started as in the bulk, the joined cell has 22.9 µB, and its parts 30.5"], "moments_of_the_structures_atoms_bohr_magnetons": [-3.94, 0.06, 2.96, 2.68, -3.58, -0.08, 2.94, 2.91, -3.59, -0.08, 2.8, 2.79, -3.68, -0.1, 3.41, 3.4, -3.95, 0.06, 2.95, 2.68, -3.58, -0.08, 2.94, 2.92, -3.6, -0.08, 2.78, 2.8, -3.62, -0.08, 3.42, 3.23, -3.95, 0.06, 2.96, 2.67, -3.58, -0.08, 2.94, 2.91, -3.6, -0.08, 2.8, 2.77, -3.62, -0.08, 3.22, 3.43, -0.09, 0.0, 0.0, -0.01, 0.0, -0.0, 0.0, 0.01, -0.13, -0.09, 0.0, 0.0, -0.01, 0.0, -0.0, 0.0, 0.0, -0.11, -0.09, 0.0, 0.0, -0.01, 0.0, -0.0, -0.0, 0.01, -0.12, -0.09, 0.0, 0.0, -0.01, 0.0, -0.0, 0.0, 0.01, -0.13, -0.09, 0.0, 0.0, -0.01, 0.0, -0.0, 0.0, 0.01, -0.13], "structure": {"cell_A": [[3.802, 3.802, 0.0], [-7.605, 3.802, 0.0], [0.0, 0.0, 40.32]], "symbols": "Mn Ga Mn Mn Mn Ga Mn Mn Mn Ga Mn Mn Mn Ga Mn Mn Mn Ga Mn Mn Mn Ga Mn Mn Mn Ga Mn Mn Mn Ga Mn Mn Mn Ga Mn Mn Mn Ga Mn Mn Mn Ga Mn Mn Mn Ga Mn Mn Ta C Ta Ta C Ta Ta C Ta Ta C Ta Ta C Ta Ta C Ta Ta C Ta Ta C Ta Ta C Ta Ta C Ta Ta C Ta Ta C Ta Ta C Ta Ta C Ta Ta C Ta", "substrate_atoms": 48, "positions_from_the_learned_potential_A": [[-3.8, 3.8, 6.57], [-1.9, 5.7, 6.57], [-3.8, 5.7, 8.39], [-1.9, 3.8, 8.39], [-1.9, 5.7, 10.21], [-3.8, 3.8, 10.21], [-1.9, 3.8, 12.03], [-3.8, 5.7, 12.03], [-3.8, 3.8, 13.85], [-1.9, 5.7, 13.85], [-3.8, 5.7, 15.67], [-1.9, 3.8, 15.67], [-1.9, 5.7, 17.49], [-3.8, 3.8, 17.49], [-1.9, 3.8, 19.31], [-3.8, 5.7, 19.31], [0.0, 0.0, 6.57], [-5.7, 5.7, 6.57], [0.0, 1.9, 8.39], [-5.7, 3.8, 8.39], [-5.7, 5.7, 10.21], [0.0, 0.0, 10.21], [-5.7, 3.8, 12.03], [0.0, 1.9, 12.03], [0.0, 0.0, 13.85], [-5.7, 5.7, 13.85], [0.0, 1.9, 15.67], [-5.7, 3.8, 15.67], [-5.7, 5.7, 17.49], [0.0, 0.0, 17.49], [-5.7, 3.8, 19.31], [0.0, 1.9, 19.31], [0.0, 3.8, 6.57], [-1.9, 1.9, 6.57], [-3.8, 1.9, 8.39], [1.9, 3.8, 8.39], [-1.9, 1.9, 10.21], [0.0, 3.8, 10.21], [1.9, 3.8, 12.03], [-3.8, 1.9, 12.03], [0.0, 3.8, 13.85], [-1.9, 1.9, 13.85], [0.0, 5.7, 15.67], [1.9, 3.8, 15.67], [-1.9, 1.9, 17.49], [0.0, 3.8, 17.49], [1.9, 3.8, 19.31], [-3.8, 1.9, 19.31], [-1.5, 3.87, 33.75], [-0.99, 2.1, 32.52], [0.28, 3.37, 31.32], [-1.48, 3.89, 28.91], [-0.98, 2.11, 27.68], [0.29, 3.38, 26.45], [-1.49, 3.91, 24.04], [-0.96, 2.12, 22.83], [0.28, 3.43, 21.6], [-3.78, 6.16, 33.75], [-3.27, 4.38, 32.52], [-2.0, 5.65, 31.32], [-3.77, 6.17, 28.91], [-3.26, 4.39, 27.68], [-2.0, 5.66, 26.45], [-3.76, 6.17, 24.04], [-3.26, 4.41, 22.8], [-1.98, 5.68, 21.55], [-4.54, 3.11, 33.75], [-0.23, 5.14, 32.52], [-2.76, 2.6, 31.32], [-4.53, 3.13, 28.91], [-0.22, 5.15, 27.68], [-2.76, 2.62, 26.45], [-4.52, 3.14, 24.04], [-0.21, 5.19, 22.84], [-2.69, 2.62, 21.62], [1.55, 4.64, 33.75], [2.05, 2.86, 32.52], [-0.48, 0.32, 31.32], [1.56, 4.65, 28.91], [2.06, 2.87, 27.68], [-0.47, 0.33, 26.45], [1.56, 4.66, 24.05], [2.06, 2.9, 22.84], [-0.42, 0.34, 21.61], [0.79, 1.59, 33.75], [-6.32, 3.62, 32.52], [-5.05, 4.89, 31.32], [0.8, 1.61, 28.91], [-6.3, 3.63, 27.68], [-5.04, 4.9, 26.45], [0.8, 1.62, 24.05], [-6.27, 3.64, 22.83], [-5.05, 4.97, 21.61]], "relaxed_positions_A": [[-3.8, 3.8, 6.57], [-1.9, 5.7, 6.57], [-3.8, 5.7, 8.39], [-1.9, 3.8, 8.39], [-1.9, 5.7, 10.21], [-3.8, 3.8, 10.21], [-1.9, 3.8, 12.03], [-3.8, 5.7, 12.03], [-3.8, 3.8, 13.85], [-1.9, 5.7, 13.85], [-3.81, 5.7, 15.65], [-1.9, 3.8, 15.66], [-1.9, 5.7, 17.44], [-3.79, 3.81, 17.49], [-1.86, 3.81, 19.37], [-3.8, 5.75, 19.36], [0.0, 0.0, 6.57], [-5.7, 5.7, 6.57], [0.0, 1.9, 8.39], [-5.7, 3.8, 8.39], [-5.7, 5.7, 10.21], [0.0, 0.0, 10.21], [-5.7, 3.8, 12.03], [0.0, 1.9, 12.03], [0.0, 0.0, 13.85], [-5.7, 5.7, 13.85], [0.0, 1.9, 15.66], [-5.7, 3.81, 15.66], [-5.7, 5.71, 17.49], [-0.01, 0.0, 17.45], [-5.72, 3.79, 19.33], [0.0, 1.88, 19.34], [0.0, 3.8, 6.57], [-1.9, 1.9, 6.57], [-3.8, 1.9, 8.39], [1.9, 3.8, 8.39], [-1.9, 1.9, 10.21], [0.0, 3.8, 10.21], [1.9, 3.8, 12.03], [-3.8, 1.9, 12.03], [0.0, 3.8, 13.85], [-1.9, 1.9, 13.85], [0.01, 5.71, 15.66], [1.9, 3.8, 15.66], [-1.9, 1.9, 17.49], [0.0, 3.79, 17.44], [1.88, 3.8, 19.34], [-3.81, 1.88, 19.33], [-1.52, 3.86, 33.77], [-1.01, 2.08, 32.54], [0.26, 3.35, 31.34], [-1.5, 3.87, 28.92], [-1.0, 2.09, 27.7], [0.27, 3.36, 26.47], [-1.47, 3.9, 24.04], [-0.95, 2.11, 22.81], [0.27, 3.44, 21.56], [-3.8, 6.14, 33.77], [-3.29, 4.36, 32.54], [-2.02, 5.63, 31.34], [-3.79, 6.15, 28.92], [-3.28, 4.37, 27.7], [-2.02, 5.64, 26.47], [-3.76, 6.18, 24.04], [-3.25, 4.41, 22.82], [-1.96, 5.68, 21.59], [-4.56, 3.09, 33.77], [-0.25, 5.12, 32.54], [-2.78, 2.58, 31.34], [-4.55, 3.11, 28.92], [-0.24, 5.13, 27.7], [-2.78, 2.6, 26.47], [-4.51, 3.14, 24.04], [-0.21, 5.18, 22.84], [-2.7, 2.64, 21.61], [1.53, 4.62, 33.77], [2.03, 2.84, 32.54], [-0.5, 0.3, 31.34], [1.54, 4.63, 28.92], [2.04, 2.85, 27.7], [-0.49, 0.31, 26.47], [1.57, 4.65, 24.03], [2.06, 2.9, 22.82], [-0.4, 0.31, 21.56], [0.76, 1.57, 33.77], [-6.34, 3.6, 32.54], [-5.07, 4.87, 31.34], [0.78, 1.59, 28.92], [-6.32, 3.61, 27.7], [-5.06, 4.88, 26.47], [0.8, 1.62, 24.03], [-6.27, 3.64, 22.84], [-5.03, 4.95, 21.6]], "largest_force_eV_per_A": 0.064}, "run_times": ["structure search with the learned potential PET-MAD and D3 (93 atoms): 143 s on 16 vCPUs (AMD EPYC).", "r²SCAN+rVV10 relaxation of a slab in our DFT code, 4 runs (45 to 93 atoms): 42 to 2,733 s each on 16 vCPUs (AMD EPYC, Intel Xeon).", "r²SCAN+rVV10 single point of a slab in our DFT code, 2 runs (93 atoms): 304 to 363 s each on 60 vCPUs (AMD EPYC, Intel Xeon).", "r²SCAN+rVV10 relaxation of a slab in our DFT code (48 atoms): 395 s on 16 vCPUs (AMD EPYC).", "r²SCAN+rVV10 single point of a slab in our DFT code, 3 runs (45 to 48 atoms): 47 to 166 s each on 16 vCPUs (Intel Xeon)."]}